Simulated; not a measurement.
{"formula": "C6H10CuLi2O11", "space_group": "P-1", "property": "Bader charges", "method": {"name": "r²SCAN+rVV10, with Bader's analysis of the density", "program": "our DFT code", "known_error": "In our tests on over 100 crystals, our DFT code's and VASP's mean charges of an element differed by 0.01 e in the median, and by about 0.3 e at most, in perchlorates, where our DFT code's match a calculation with all the electrons."}, "notes": ["Sites are numbered by element in the order of the structure's list, and are given only where an element's atoms differ by 0.05 e or more.", "A Bader charge is not an oxidation state: in a salt it's usually smaller, and in an alloy it also counts how the atoms share the space.", "Our own script averages the atoms' charges, and gives any maximum of the density on a bond between two like atoms of a non-metal or metalloid to those atoms.", "The remaining notes are on the crystal's structure and ground state.", "r²SCAN binds monovalent Cu in oxides too weakly against divalent Cu and the metal, by about 0.1 eV for each Cu atom in our test against measurement. So it makes Cu₂O unstable against CuO and Cu, though the real one is stable.", "Without a U, the gap in r²SCAN+rVV10 of a compound with moments on an open d shell can be several times too narrow.", "r²SCAN+rVV10 can choose the wrong magnetic order, or give one to a crystal that really has none."], "caution": "The crystal's structure or ground state is in some doubt; see the notes after the results.", "structure": {"cell": {"a": 6.578, "b": 8.73, "c": 10.64, "alpha": 79.41, "beta": 73.54, "gamma": 69.71}, "sites": [["Li", "2i", 0.0159, 0.3448, 0.0613], ["Li", "2i", 0.2091, -0.0013, 0.5025], ["Cu", "2i", 0.2922, 0.3244, 0.5169], ["H", "2i", 0.098, 0.0464, 0.2978], ["H", "2i", 0.1231, 0.8568, 0.3267], ["H", "2i", 0.1616, 0.7543, 0.0808], ["H", "2i", 0.1949, 0.849, 0.9368], ["H", "2i", 0.2864, 0.4673, 0.1159], ["H", "2i", 0.2611, 0.6757, 0.6028], ["H", "2i", 0.3093, 0.8042, 0.6688], ["H", "2i", 0.3203, 0.1346, 0.9145], ["H", "2i", 0.4992, 0.3713, 0.1997], ["H", "2i", 0.4589, 0.8388, 0.2186], ["C", "2i", 0.225, 0.281, 0.2709], ["C", "2i", 0.2372, 0.5626, 0.2976], ["C", "2i", 0.248, 0.3597, 0.7893], ["C", "2i", 0.3176, 0.4215, 0.2131], ["C", "2i", 0.3275, 0.0657, 0.7308], ["C", "2i", 0.3618, 0.1767, 0.8106], ["O", "2i", 0.0898, 0.9578, 0.3688], ["O", "2i", 0.1223, 0.7738, 0.9959], ["O", "2i", 0.1548, 0.2218, 0.1995], ["O", "2i", 0.1665, 0.4374, 0.8893], ["O", "2i", 0.1872, 0.7048, 0.2402], ["O", "2i", 0.2257, 0.2243, 0.3898], ["O", "2i", 0.2251, 0.5376, 0.4203], ["O", "2i", 0.2455, 0.4303, 0.6736], ["O", "2i", 0.3046, 0.9314, 0.7837], ["O", "2i", 0.3354, 0.1072, 0.6082], ["O", "2i", 0.3315, 0.761, 0.585]], "relaxed_in": "r²SCAN+rVV10", "starting_structure": "a measured one from the Crystallography Open Database"}, "values": {"mean_charges_e": {"Li": 0.91, "Cu": 1.27, "H": 0.42, "C": 1.14, "O": -1.28}, "charges_of_unlike_sites_e": {"H1": 0.63, "H2": 0.65, "H3": 0.64, "H4": 0.64, "H5": 0.07, "H6": 0.63, "H7": 0.63, "H8": 0.07, "H9": 0.1, "H10": 0.11, "C1": 1.73, "C2": 1.72, "C3": 1.72, "C4": -0.04, "C5": 1.72, "C6": -0.04, "O1": -1.33, "O2": -1.31, "O3": -1.3, "O4": -1.33, "O5": -1.27, "O6": -1.26, "O7": -1.22, "O8": -1.24, "O9": -1.27, "O10": -1.27, "O11": -1.26}, "mean_basin_volumes_Å3": {"Li": 3.1, "Cu": 10.3, "H": 3.5, "C": 6.1, "O": 16.1}}, "ground_state": {"method": "r²SCAN+rVV10", "program": "our DFT code", "energy_above_hull_meV_per_atom": 74, "magnetic_order": "ferromagnetic", "kind_of_order_is_decided_in_this_method": false}, "notes_on_the_results": {"notes": ["The basins leave out 3% of the cell, where the density is under 0.001 electrons per bohr³.", "The remaining notes are on the crystal's structure and ground state.", "Its volume ends 6% smaller than in the measured structure from which it began.", "The magnetic order is undecided, since the lowest states are too close to rank with confidence."]}, "run_times": {"this_property": ["Our DFT code, r²SCAN+rVV10 single point with Bader charges (60 atoms, 90 k-points, spin-polarised): 2.2 min on 16 vCPUs (AMD EPYC)."]}}